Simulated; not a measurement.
{"fragment": "CH3CHCHC", "formula": "C4H5", "face": "NbSi₂(10-12)", "about": "Part of a network of reactions for the thermal atomic layer deposition of NbSi2 on itself. The slab was cut from the crystal at rev-vdW-DF2's lattice (a = 4.810, c = 6.607 Å), and is 7.6 Å thick, with its lowest 52% of atoms held and Si outermost. In rev-vdW-DF2 it had the lowest surface energy, by only 1 to 3%, of 24 endings of 6 low-index faces that aren't polar, each in its smallest cell, at chemical potentials midway between those of the film's equilibria with its two neighbouring solids. In rev-vdW-DF2's tests of this slab with Cl, CO and an adatom, a finer k-mesh than the energies' moved an energy of adsorption by up to 0.006 eV (0.5%), a wider cell (where the site was the same) by 0.01 eV (1.0%), and more held layers by 0.03 eV (2.5%), where the percentages are of those energies' mean size.", "method": "Plane-wave PAW DFT. rev-vdW-DF2 made the structures and vibrations, from starts that learned potentials proposed, and r²SCAN+rVV10, optB88-vdW and RPBE are single points on those structures. optB88-vdW is close kin to rev-vdW-DF2, so their agreement shows little, and RPBE has no dispersion, so it binds large fragments too weakly. A star marks what is adsorbed. Each fragment is alone in its cell on a clean face, where a film that grows is crowded and rough. Energies are electronic, with no zero-point energy unless they say so. The slab is Nb27Si60, with its lowest 45 atoms held, in a cell of 1.53 nm² by 25 Å, with a dipole correction. Its k-mesh is 2×2 shifted for structures and 3×3 shifted for energies, which are extrapolated from a Gaussian smearing of 0.2 eV. Each energy had a search for lower electronic states. rev-vdW-DF2's also tested for a magnet, and the other methods have spin only where it found one. Free molecules and solids were relaxed in rev-vdW-DF2 too, in cells and meshes of their own, and each method has one cutoff for them and the slab. Atoms count as bonded within 1.22 times the sum of their covalent radii plus 0.1 Å, and hollows of different stacking aren't told apart. Wavenumbers are with the slab held still, so by the reduced mass the stretch of a bond to one of its atoms is too low, by up to about half where that atom is much the lighter.", "search": "The learned potential PET-MAD relaxed 112 starts, which were made by docking it at random sites. It then tried 64 changes to the lowest. Another learned potential relaxed 144 more starts. DFT relaxed 5 of the proposed structures.", "known_errors": ["Against 9 binding energies of H, O and small molecules on Ru, Rh and Ir, derived from measurements, the mean absolute error was 0.33 eV (29% of the mean size) in rev-vdW-DF2, 0.49 (43%) in r²SCAN+rVV10, 0.33 (29%) in optB88-vdW and 0.29 (25%) in RPBE. In rev-vdW-DF2, all of them were too strong. RPBE's error is mostly that of NH₃ and two alkanes, which it binds too weakly or not at all. In rev-vdW-DF2, 7 differences between them of over 0.2 eV (0.61 on average) were 25% off, and 100% had the right sign. So rev-vdW-DF2 missed our pass mark (0.2 eV and 25%, with differences under 50% off and 85% right in sign). Trends between faces are barely tested. No measured case had a halogen, a precursor or a large ligand, or was on Mo or a compound.", "A random 75 early fragments were searched again, about three times as hard and from another seed. In rev-vdW-DF2 that found a state over 0.1 eV lower (3% of a mean formation energy) in 6 of them, by at most 0.8 eV. The larger ones among them had had about 50 to 65 starts on PET-MAD, where later ones have 112."], "formation_energy_eV": {"reaction": "4 CH4(g) → CH3CHCHC* + 5.5 H2(g)", "rev-vdW-DF2": 3.06, "r²SCAN+rVV10": 3.44, "optB88-vdW": 3.04, "RPBE": 4.38, "range": "1.34 eV, 39% of their mean size (0.40 eV without RPBE)", "signs": "agree"}, "in_rev-vdW-DF2": {"bonded": "C to 1 Nb and 2 Si; C to 1 Nb and 1 Si; C to 1 Si", "bonds_to_the_slab_Å": {"C1–Si(s)": [1.87, 1.88], "C1–Nb(s)": [2.39], "C2–Si(s)": [2.39], "C2–Nb(s)": [2.79], "C4–Si(s)": [1.95]}, "own_bonds_Å": {"C1–C2": 1.4, "C2–H3": 1.1, "C2–C4": 1.48, "C4–H5": 1.1, "C4–C6": 1.52, "C6–H7": 1.1, "C6–H8": 1.1, "C6–H9": 1.1}, "bader_charge_e": -2.1, "bader_charges_e": {"C1": -1.55, "C2": -0.12, "H3": 0.04, "C4": -0.55, "H5": 0.03, "C6": 0.03, "H7": 0.0, "H8": 0.0, "H9": 0.01}, "work_function_eV": {"clean": 4.98, "with_it": 4.65}, "d_band_centre_of_the_bonded_atoms_when_clean_eV": 0.59, "largest_move_of_a_slab_atom_Å": 0.48, "poses_and_their_eV_above_it_on_the_structures_mesh": [["C to 1 Nb and 2 Si; C to 1 Nb and 1 Si; C to 1 Si", 0.0], ["C to 1 Nb and 2 Si; C to 1 Nb and 1 Si; C to 1 Si", 0.09], ["C to 2 Nb and 1 Si; C to 1 Nb; C to 1 Nb and 1 Si", 0.09], ["C to 2 Nb and 1 Si; C to 1 Nb; C to 1 Si", 0.11], ["C to 2 Nb and 1 Si; C to 1 Nb; C to 1 Si", 0.5]], "structure_Å": "C1 0.00 0.00 0.39; C2 1.09 -0.53 1.10; H3 1.81 0.16 1.55; C4 1.35 -1.97 1.38; H5 0.42 -2.56 1.40; C6 2.27 -2.24 2.56; H7 1.79 -1.96 3.51; H8 3.21 -1.68 2.47; H9 2.53 -3.31 2.61; Nb(s) 1.35 0.24 -1.56; Si(s) -1.29 -0.93 -0.60; Si(s) -0.20 1.84 0.08; Si(s) 2.16 -2.07 -0.39"}, "run_times": ["a search for a fragment's poses with the learned potential PET-MAD (96 atoms): 461 s on 16 vCPUs (Intel Xeon).", "relaxations with a learned potential, and not DFT (96 atoms): 32 s on one shared H100.", "rev-vdW-DF2 relaxation of a slab, 6 runs (87 to 96 atoms): 33 to 250 s each on 16 vCPUs (AMD EPYC, Intel Xeon).", "rev-vdW-DF2 single point on a slab, with a search for lower electronic states, 3 runs (87 to 96 atoms): 16 to 190 s each on 16 vCPUs (AMD EPYC).", "r²SCAN+rVV10 single point on a slab, with a search for lower electronic states, 2 runs (87 to 96 atoms): 89 to 412 s each on 16 vCPUs (AMD EPYC, Intel Xeon).", "optB88-vdW single point on a slab, with a search for lower electronic states, 2 runs (87 to 96 atoms): 48 to 50 s each on 16 vCPUs (AMD EPYC).", "RPBE single point on a slab, with a search for lower electronic states, 2 runs (87 to 96 atoms): 24 to 31 s each on 16 vCPUs (AMD EPYC).", "rev-vdW-DF2 force constants of an adsorbate by finite differences in the DFT code, 2 runs (96 atoms): 382 to 546 s each on 16 vCPUs (AMD EPYC)."]}